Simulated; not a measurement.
{"formula": "Ti2IrN", "space_group": "R-3m", "property": "optical response and colour of a metal", "method": {"name": "r²SCAN", "program": "dft", "known_error": "In our tests on 21 metals, its reflectance near 633 nm missed the measured one by 4 percentage points in the median, but by 19 to 28 in copper, TiN and AuAl₂, and in an earlier test by 38 in VN."}, "notes": ["The spectrum is that of independent particles, without local fields or spin–orbit coupling. The free electrons' damping isn't calculated, but taken as 0.1 eV. The transitions between bands are smeared by 0.1 eV, and their lifetimes, which would smooth peaks and dips, are left out.", "A reflectance is a flat surface's at normal incidence, and the colour is that of its mirror reflection in daylight. They and ε are means over polarisations. The film is free-standing and has that mean ε, and the sunlight is AM1.5G. The sphere is far smaller than the wavelength, and a value for a range is a mean over photon energy.", "The lowest plasmon is taken as the first energy at which ε₁ rises through zero with an ε₂ under 2, or under 5 if that zero is sharp. The strongest peak of energy loss can lie far higher. Over 8 eV ε₁ often grazes zero, so the plasmon can be many eV wide, and another zero could have counted. Its energy hasn't been tested against measurement."], "structure": {"cell": {"a": 2.923, "c": 19.997}, "sites": [["Ti", "6c", 0, 0, 0.2265], ["Ir", "3a", 0, 0, 0], ["N", "3b", 0, 0, 0.5]], "relaxed_in": "r²SCAN", "starting_structure": "a calculated one from the Alexandria database"}, "values": {"unscreened_plasma_energy_of_free_electrons_eV": 5.3, "least_unscreened_plasma_energy_over_polarisations_eV": 3.15, "polarisation_of_plasmon_and_onset": "across c", "lowest_plasmon_eV": 11.96, "interband_onset_eV": null, "reflectance_percent": {"450 nm": 56, "550 nm": 57, "633 nm": 61, "650 nm": 62}, "permittivity_at_633_nm": {"ε1": -4.1, "ε2": 26}, "interband_ε2": {"0.5 eV": 36, "0.75 eV": 43, "1 eV": 28, "1.25 eV": 28, "1.5 eV": 37, "2 eV": 25, "3 eV": 15, "5 eV": 12}, "plasmonic_quality_−ε1/ε2_at_633_nm": 0.16, "colour_CIELAB": {"L*": 81, "a*": 3, "b*": 2, "C*": 3}, "sunlight_absorbed_by_an_opaque_piece_percent": 38, "daylight_through_a_10_nm_film_percent": 20, "width_of_hyperbolic_range_eV": 0.0, "absorption_of_a_small_sphere_in_water_um2_per_um3": {"400 to 700 nm": 13, "700 to 1350 nm": 3.9}, "mean_interband_ε2_from_800_to_2500_nm": 35}, "ground_state": {"method": "r²SCAN", "program": "dft", "energy_above_hull_meV_per_atom": 111, "magnetic_order": "none"}, "notes_on_the_results": {"notes": ["The free electrons' plasma energy is 5.30 eV (6.1 across c and 3.1 along c). The plasmon is given for light polarised across c, where the crystal conducts best. That polarisation's ε₁ first rises through zero at 1.32 eV, but with an ε₂ of 28 that is too damped to count as a plasmon. The lowest zero that is sharp, or has little loss, is the plasmon at 11.96 eV.", "Up to 8 eV, the mean ε₂ of the transitions between bands has local peaks of 46 at 0.7 eV, 37 at 1.5 eV and 14 at 4.7 eV. For light polarised across c, the ε₂ of the transitions between bands is already over 1 at 0.3 eV, the lowest energy that is looked at, so no onset is given. A clear window, in which it stays under 1 just above the plasmon, is looked for only where the plasmon lies under 5 eV.", "At 633 nm, by axis, ε is −8.4 + 26i across c and 4.4 + 26i along c. Depending on the polarisation, it reflects 64% across c and 55% along c, a contrast of 9 points.", "The absorption of a small sphere of it in water has no strong, clear peak between 0.5 and 5 eV, but rises to 48 μm² per μm³ by 5 eV. The sphere's plasmon needs ε₁ near −3.5 and a small ε₂.", "From 1.49 eV to 2.80 eV, ε₁ is negative for one polarisation and positive for another, and that is the widest of several such stretches. But to count as hyperbolic it has to be larger in size than ε₂ in both, and no such range is 0.05 eV wide. Within that stretch it comes nearest at 1.65 eV, where ε is −8.4 + 33i across c and 9.1 + 35i along c."]}, "run_times": {"this_property": ["r²SCAN single point with independent-particle optics (4 atoms, 1,350 k-points, 56 bands, k·p interpolation between the k-points): 46 s on 4 vCPUs (Intel Xeon)."]}}